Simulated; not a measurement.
{"property": "adsorption energy", "adsorbate": "CHF3", "adsorbate_name": "trifluoromethane", "adsorbate_formula": "CHF3", "surface": "bare Mo(110)", "series": ["Adsorption of the fluoromethanes on bare Mo(110), changing the number of F", "Adsorption of compounds of C on bare Mo(110), changing the ligands", "Adsorption of CHF3 on the close-packed faces of bare metals, changing the metal", "Adsorption of CHF3 on the metals, nitrides and oxides that meet in selective deposition, changing the surface"], "definition": "The energy of the slab with one adsorbate, less those of the relaxed clean slab and the free adsorbate, so that a negative one means binding. It has no zero-point, thermal or spin–orbit term.", "method": "Plane-wave PAW DFT, with a dipole correction and Gaussian smearing of 0.2 eV, extrapolated to none. r²SCAN+rVV10 relaxed the slabs at a cutoff of 570 eV with a Γ-centred 3×3 mesh. rev-vdW-DF2 and vdW-DF2 each relaxed the lowest structure and its references again, with no search of its own (so a looser form may be lower in it) and with the slab scaled to its own lattice, at 510 eV (570 for vdW-DF2). The free adsorbate is in a box, at Γ with 0.01 eV of smearing. The DFT code's cutoffs are the middle of a smooth edge, and its single points have its search for lower electronic states. The slab's runs have no spin.", "slab": "The slab was cut from the bulk crystal, with 4 atomic layers. The lowest 2 are held at the bulk's places. Its cell has 64 Mo, and one adsorbate on one side, which is 0.89 per nm².", "search": "The learned potential PET-MAD with D3 and another learned potential proposed poses from 208 starts and 48 further moves. DFT took a few steps in 10 trials, and went on to relax 4. The search was for the whole molecule, and didn't look for its reactions, whose products may lie much lower. Starts were put in contact, so a barrier may lie between the gas and a structure here.", "known_errors": "Against 16 measured energies of NH₃ and small organic molecules on Cu, Ag, Au and Pt, r²SCAN+rVV10 failed our check. It missed them by 0.22 eV on average (31% of their mean), always binding too strongly, and changes between like cases by 0.22 eV (42%). The other methods' errors in the energies were 11% in rev-vdW-DF2, 34% in vdW-DF2 and 55% in RPBE (4 cases). None of those adsorbates had F. Against the RPA on its own structures, on Cu, Ru, Mo and TiN, r²SCAN+rVV10 bound molecules more strongly by 0.42 eV on average (44%, in 38 cases), and atoms and radicals by 0.45 eV (12%, in 17). rev-vdW-DF2 did so by 21% and 13%. In 70 random cases, two searches that were at least as thorough as this one differed by over 0.05 eV in five (by up to 1.2 eV, or about 50%), and in a sixth only one of them found a minimum with the molecule whole. So a lower structure is missed in a few per cent or more. In 25 cases, 1.3 to 2 times the area moved the energy by 0.02 eV on average (1%), and 0.19 at most. On ten metallic faces two more held layers moved CO's and O's energies by 0.06 eV on average (2%), and by 0.13 at most.", "adsorption_energy_eV": {"r²SCAN+rVV10": -0.27, "rev-vdW-DF2": -0.17, "vdW-DF2": -0.17}, "agreement": "The 3 functionals agree on the sign. They span 0.10 eV, or 37% of r²SCAN+rVV10's value.", "in_r²SCAN+rVV10": {"geometry": {"about": "A bond here is a distance within 0.4 Å of the sum of two covalent radii, or 0.3 Å with H, and a partial one within about 0.7 Å.", "binding": "Its F is near enough to the surface's Mo for a long or partial bond.", "bonds_to_the_surface": {"adsorbate F (which had bonds to 1 C) to surface Mo": {"ang": [2.67], "bond_index_ICOBI": [0.06]}}, "height_of_its_lowest_F_over_the_outermost_Mo_ang": 2.71, "its_most_changed_bonds_free_and_adsorbed_ang": {"C–F": [[1.338, 1.365], [1.339, 1.327], [1.338, 1.335]], "C–H": [[1.091, 1.092]]}, "largest_move_in_the_slab_but_for_H_ang": {"Mo": 0.04}, "shortest_distance_to_its_periodic_images_ang": 8.82}, "parts_of_the_energy_eV": {"straining_the_slab": 0.01, "straining_the_adsorbate": 0.01, "joining_the_two_in_those_shapes": -0.29}, "rVV10's_term_within_the_whole_eV": -0.19, "bader_charges_e": {"net_on_the_adsorbate's_atoms": -0.07, "at_its_closest_bonds_before_and_after": {"adsorbate F (which had bonds to 1 C)": [-0.67, -0.7], "surface Mo": [-0.07, 0.04]}}, "dipole_of_the_free_adsorbate_debye": 1.56, "work_function_clean_and_covered_eV": [4.74, 4.58], "d_band_centre_of_the_clean_site_from_the_fermi_level_eV": {"Mo": -0.22}, "vibrations": {"about": "Harmonic and unscaled. The slab is fixed. Modes against the surface are rough, and those under 100 cm⁻¹ aren't listed.", "free_per_cm": [3102, 1376, 1375, 1133, 1128, 1125, 696, 503, 503], "adsorbed_per_cm": [3089, 1371, 1348, 1158, 1121, 1022, 687, 503, 497], "change_of_zero_point_energy_on_adsorption_eV": 0.01}, "structure": {"about": "In Å, from the slab's nearest atom, with z along the outward normal.", "cell_ang": [[10.891, 0.0, 0.0], [-3.63, 10.268, 0.0], [0.0, 0.0, 24.0]], "adsorbate": ["C 0.93 0.64 3.40", "H 0.92 1.68 3.06", "F 2.13 0.08 3.25", "F 0.04 -0.09 2.67", "F 0.57 0.53 4.68"], "nearest_atoms_of_the_slab": ["Mo 0.00 0.00 0.00", "Mo 2.74 0.00 -0.04", "Mo 1.82 2.58 -0.05", "Mo -0.90 2.57 -0.05", "Mo 0.91 -2.58 -0.05", "Mo -2.73 0.00 -0.05", "Mo -1.82 -2.58 -0.04", "Mo 3.64 -2.57 -0.04", "Mo 0.91 5.13 -0.04", "Mo 5.45 0.00 -0.04"]}}, "as_the_other_functionals_relaxed_it": {"rev-vdW-DF2": {"lattice_longer_by_percent": 0.1, "binding": "No atom of it is within bonding distance of the surface, and it has no ordinary hydrogen bond.", "distance_from_its_F_to_Mo_ang": 3.11}, "vdW-DF2": {"lattice_longer_by_percent": 2.7, "binding": "No atom of it is within bonding distance of the surface, and it has no ordinary hydrogen bond.", "distance_from_its_F_to_Mo_ang": 3.42}}, "orbital_levels_from_the_vacuum_eV": {"about": "An empty level within 1.2 eV of the vacuum is left out.", "r²SCAN+rVV10": {"free_adsorbate": {"highest_filled": -9.95}}}, "runs_below": "They are those on the slab with its adsorbate, and any that ran out of memory. The references' had like inputs, and are left out with their warnings. The first steps were stopped after six on purpose, which the DFT code can call a failure.", "run_times": ["relaxations with a learned potential, and not DFT (69 atoms): 6 s on one shared H100.", "search for poses with the learned potential PET-MAD-S 1.6.0 and D3 (69 atoms): 952 s on 16 vCPUs (AMD EPYC).", "r²SCAN+rVV10 first steps from several poses in the DFT code, 3 runs (69 atoms): 1,051 to 2,671 s each on 8 vCPUs (Intel Xeon).", "r²SCAN+rVV10 relaxation, 4 runs (69 atoms): 165 to 798 s each on 8 vCPUs (AMD EPYC, Intel Xeon).", "r²SCAN+rVV10 forces at displaced structures, for vibrations, in the DFT code (69 atoms): 5,147 s on 8 vCPUs (AMD EPYC).", "run in the DFT code that needed more memory: 569 s on 8 vCPUs (AMD EPYC).", "r²SCAN+rVV10 single point (69 atoms): 645 s on 16 vCPUs (AMD EPYC).", "r²SCAN+rVV10 single point, 2 runs (69 atoms): 439 to 504 s each on 8 vCPUs (AMD EPYC).", "rev-vdW-DF2 relaxation (69 atoms): 286 s on 8 vCPUs (AMD EPYC).", "rev-vdW-DF2 single point (69 atoms): 155 s on 8 vCPUs (AMD EPYC).", "vdW-DF2 relaxation (69 atoms): 960 s on 8 vCPUs (Intel Xeon).", "vdW-DF2 single point (69 atoms): 195 s on 8 vCPUs (AMD EPYC)."]}